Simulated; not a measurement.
{"formula": "Rb3YAc2S6", "space_group": "C2/m", "property": "Bader charges", "method": {"name": "r²SCAN+rVV10, with Bader's analysis of the density", "program": "our DFT code", "known_error": "In our tests on over 100 crystals, our DFT code's and VASP's mean charges of an element differed by 0.01 e in the median, and by about 0.3 e at most, in perchlorates, where our DFT code's match a calculation with all the electrons."}, "notes": ["A Bader charge is not an oxidation state: in a salt it's usually smaller, and in an alloy it also counts how the atoms share the space.", "Our own script averages the atoms' charges, and gives any maximum of the density on a bond between two like atoms of a non-metal or metalloid to those atoms.", "The values leave out spin–orbit coupling.", "The remaining notes are on the crystal's structure and ground state.", "The gap in r²SCAN+rVV10 is typically 20 to 30% too narrow, by our tests."], "structure": {"cell": {"a": 7.462, "b": 12.925, "c": 8.022, "beta": 108.11}, "sites": [["Rb", "2a", 0, 0, 0], ["Rb", "4g", 0, 0.332, 0], ["Y", "2d", 0, 0.5, 0.5], ["Ac", "4h", 0, 0.1665, 0.5], ["S", "4i", 0.2538, 0, 0.702], ["S", "8j", 0.2243, 0.343, 0.702]], "relaxed_in": "r²SCAN+rVV10", "starting_structure": "a calculated one from the Alexandria database"}, "values": {"mean_charges_e": {"Rb": 0.8, "Y": 2.05, "Ac": 2.06, "S": -1.43}, "mean_basin_volumes_Å3": {"Rb": 28.6, "Y": 15.1, "Ac": 25.1, "S": 36.1}}, "ground_state": {"method": "r²SCAN+rVV10", "program": "our DFT code", "energy_above_hull_meV_per_atom": 15, "magnetic_order": "none"}, "run_times": {"this_property": ["Our DFT code, r²SCAN+rVV10 single point with Bader charges (12 atoms, 5×5×5 k-mesh): 9 s on 16 vCPUs (AMD EPYC)."]}}